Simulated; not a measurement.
{"formula": "NaCaRuCl6", "space_group": "P-31c", "property": "refractive index and optical absorption", "method": {"name": "r²SCAN+rVV10 by independent particles, moved to HSE06's gap, without excitons, local fields, phonons or spin–orbit coupling", "program": "dft", "known_error": "We have no test on magnets, and in our tests on 54 other crystals with direct gaps over 1.2 eV, it missed the refractive index measured below the gap by 3% on average."}, "notes": ["The onsets share the error of HSE06's gap. In our one test on a magnet of a 4d or 5d metal HSE06's gap was about 2 eV wider than the measured one, and in 44 magnetic insulators of 3d metals it missed by 0.7 eV on average.", "The remaining notes are on the crystal's structure and ground state.", "Without a U, the gap in r²SCAN+rVV10 of a compound with moments on an open d shell can be several times too narrow.", "r²SCAN+rVV10 can choose the wrong magnetic order, or give one to a crystal that really has none."], "caution": "Some of these results are doubtful; see the notes after them.", "structure": {"cell": {"a": 6.584, "c": 11.617}, "sites": [["Na", "2b", 0, 0, 0], ["Ca", "2c", "1/3", "2/3", 0.25], ["Ru", "2d", "2/3", "1/3", 0.25], ["Cl", "12i", 0.039, 0.3727, 0.631]], "relaxed_in": "r²SCAN+rVV10", "starting_structure": "a calculated one from the Alexandria database"}, "values": {"refractive_index_at_long_wavelengths": 1.86, "electronic_permittivity": 3.45, "refractive_index_at_589_nm": 1.97, "refractive_index_at_589_nm_by_polarisation": {"across c": 1.96, "along c": 1.99}, "birefringence_at_long_wavelengths": 0.009, "birefringence_at_589_nm": 0.035, "abbe_number": null, "onset_of_direct_absorption_at_1_per_μm_eV": 2.21, "onset_above_band_gap_eV": 0.03, "onset_of_direct_absorption_at_10_per_μm_eV": 3.97, "direct_absorption_at_589_nm_per_μm": 0, "efficiency_of_an_ideal_solar_cell_0.5_μm_thick_by_direct_absorption_percent": 11.1}, "ground_state": {"method": "r²SCAN+rVV10", "program": "dft", "energy_above_hull_meV_per_atom": 35, "magnetic_order": "antiferromagnetic", "kind_of_order_is_decided_in_this_method": false}, "notes_on_the_results": {"notes": ["Every transition is moved up by 1.52 eV, which makes the least direct gap 2.19 eV, as in HSE06. That is also its band gap, to within 0.02 eV.", "The transition across r²SCAN+rVV10's least direct gap is forbidden or nearly so: its Kane energy 2|p|²/m is under 0.01 eV. No transition at that point up to 3.0 eV higher has a mean Kane energy of 1 eV.", "The polarisations' onsets lie close together: their spread, from where one reaches 1 per μm to where all do, is 0.05 eV.", "Up to 9 eV, the mean ε₂, smoothed by 0.1 eV, has 6 peaks, of which the lowest in energy and the most prominent are 0.47 at 2.3 eV, 1.1 at 4.0 eV, 4.0 at 6.4 eV and 5.2 at 7.6 eV.", "The mean index rises by 0.0583 from 656 to 486 nm, for an Abbe number of 16.6, which doesn't count, since the crystal absorbs at or near those wavelengths.", "Sunlight (AM1.5G) offers 10.9 mA/cm² above the band gap of 2.18 eV, of which a film 500 nm thick on a mirror, with no reflection at its front, absorbs 6.4. With only the radiative loss of a perfect absorber with that gap, a film's efficiency would be 11.1%. That is as uncertain as the absorption near the edge.", "The shift exceeds the gap that it corrects, so the strength of the absorption near the edge is uncertain. Where that absorption is strong, the index is uncertain too, even at long wavelengths. In a magnet one shift for all transitions is crude, and those within an ion's own shell, which colour many such crystals, are missing.", "The order of its spins splits polarisations that the given structure makes alike, so the spread of the onsets is unsure, and the birefringence may owe something to that order.", "The remaining notes are on the crystal's structure and ground state.", "The magnetic order is undecided, since the lowest states are too close to rank with confidence.", "The gap depends on the order: in r²SCAN+rVV10 and on the same k-points, another state, with a net moment of 1.0 μB per formula unit, has a gap that is 0.17 eV narrower.", "The ground state leaves out spin–orbit coupling, which is strong on Ru, and can change or remove the moments, and with them the order and any gap."]}, "run_times": {"this_property": ["HSE06 single point with band energies (36 atoms, 8 k-points, bands at 4 k-points, spin-polarised): 1.9 min on 32 vCPUs (Intel Xeon).", "r²SCAN+rVV10 single point with independent-particle optics (36 atoms, 72 k-points, 353 bands, k·p interpolation between the k-points, spin-polarised): 7.9 min on 16 vCPUs (Intel Xeon).", "r²SCAN+rVV10 single point with independent-particle optics (36 atoms, 72 k-points, 1 k-point for the optics, 93 empty bands, spin-polarised): 1.8 min on 16 vCPUs (Intel Xeon).", "Together these used 3.6 vCPU-hours."]}}